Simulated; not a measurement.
{"formula": "SrMn2P2", "space_group": "I4/mmm", "property": "refractive index and optical absorption", "method": {"name": "r²SCAN by independent particles, moved to HSE06's gap, without excitons, local fields, phonons or spin–orbit coupling", "program": "dft", "known_error": "We have no test on magnets, and in our tests on 54 other crystals with direct gaps over 1.2 eV, it missed the refractive index measured below the gap by 3% on average."}, "notes": ["In a magnet one shift for all transitions is crude, and those within an ion's own shell, which colour many such crystals, are missing.", "HSE06 can hold up moments and open a false gap in a compound that is really a metal, as many with one d electron or a mixed valence are.", "The onsets share the error of HSE06's gap. In our tests on 44 magnetic insulators of 3d metals, HSE06 missed the measured gap, mostly an edge of absorption, by 0.7 eV on average, and was usually too wide.", "Coordinates of k are in the reciprocal axes of the conventional cell.", "The remaining notes are on the crystal's structure and ground state.", "r²SCAN can choose the wrong magnetic order, or give one to a crystal that really has none."], "caution": "Some of these results are doubtful; see the notes after them.", "values": {"refractive_index_at_long_wavelengths": 3.4, "electronic_permittivity": 11.6, "refractive_index_at_589_nm": 3.64, "refractive_index_at_589_nm_by_polarisation": {"across c": 3.65, "along c": 3.63}, "birefringence_at_long_wavelengths": 0.061, "birefringence_at_589_nm": 0.015, "abbe_number": null, "onset_of_direct_absorption_at_1_per_μm_eV": 1.32, "onset_above_band_gap_eV": 0.23, "onset_of_direct_absorption_at_10_per_μm_eV": 1.66, "direct_absorption_at_589_nm_per_μm": 20, "efficiency_of_an_ideal_solar_cell_0.5_μm_thick_by_direct_absorption_percent": 25.6}, "structure": {"cell": {"a": 3.967, "c": 12.556}, "sites": [["Sr", "2a", 0, 0, 0], ["Mn", "4d", 0, 0.5, 0.25], ["P", "4e", 0, 0, 0.3605]], "relaxed_in": "r²SCAN", "starting_structure": "a calculated one from the Open Quantum Materials Database"}, "ground_state": {"method": "r²SCAN", "program": "dft", "energy_above_hull_meV_per_atom": 0, "magnetic_order": "antiferromagnetic"}, "notes_on_the_results": {"notes": ["Every transition is moved up by 0.57 eV, which makes the least direct gap 1.32 eV, as in HSE06. The band gap in HSE06 is 1.08 eV, and without phonons nothing is absorbed between the two.", "The transition across r²SCAN's least direct gap, at a point near k = (0, 0, 0.67), is allowed: its Kane energy 2|p|²/m is 1.74 eV, as a mean over polarisations (2.6 across c and 0.00 along c). That is summed over the 2 transitions within about 0.03 eV of the lowest.", "Some polarisation reaches 1 per μm at 1.32 eV, and at 1.43 eV all of them do, a spread of 0.12 eV. By axis, it is first reached at 1.32 eV across c and 1.43 eV along c.", "Up to 8 eV, the mean ε₂, smoothed, has peaks of 8.0 at 1.9 eV, 13 at 2.9 eV, 8.0 at 5.4 eV and 8.6 at 6.2 eV.", "Light of 589 nm lies above the direct gap, so the index there is the real part of a complex one, which we haven't tested and which can change fast with the wavelength. The mean index rises by 0.1296 from 656 to 486 nm, for an Abbe number of 20.4, which doesn't count, since the crystal absorbs at or near those wavelengths.", "Sunlight (AM1.5G) offers 44.5 mA/cm² above the band gap of 1.08 eV, of which a film 500 nm thick on a mirror, with no reflection at its front, absorbs 35.4 by direct transitions. With only the radiative loss of a perfect absorber with that gap, a film's efficiency would be 25.6%.", "The remaining notes are on the crystal's structure and ground state.", "Without a U, the gap in r²SCAN of a compound with moments on an open d shell can be several times too narrow."]}, "run_times": {"this_property": ["HSE06 single point with band energies (5 atoms, 64 k-points, bands at 6 k-points, spin-polarised): 18 s on 16 vCPUs (AMD EPYC).", "r²SCAN single point with independent-particle optics, 2 runs (5 atoms, 400 k-points, spin-polarised): 28 s (1 k-point for the optics, 23 empty bands) and 3.6 min (35 empty bands) on 4 vCPUs (AMD EPYC).", "Together these used 21 vCPU-minutes."]}}